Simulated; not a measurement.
{"formula": "GaAs", "space_group": "F-43m", "property": "point defect", "of": {"defect": "N on As's site"}, "method": {"name": "HSE06 supercell at one k-point, with the atoms relaxed from where r²SCAN left them after a search in PBEsol, and corrected for its size, with r²SCAN's changes of energy in a larger supercell of 128 atoms", "program": "VASP 6.6.1, with our DFT code for the band gap and the permittivities, and pydefect 0.10.1 for the correction", "known_error": "This sort of defect wasn't checked systematically, but donors' levels deeper than 0.1 eV were 0.3 eV from measured ones on average, and anion vacancies' 0.5 eV; those tests had no larger supercell and no relaxation in the hybrid."}, "notes": ["An electron that might trap itself beside it wasn't sought. Only the nearest neighbours are listed, so longer bonds may be left out."], "values": {"host_band_gap_eV": 1.35, "stable_charges": [0], "transition_levels": []}, "structure": {"cell": {"a": 5.666}, "sites": [["Ga", "4a", 0, 0, 0], ["As", "4c", 0.25, 0.25, 0.25]], "relaxed_in": "r²SCAN", "starting_structure": "a measured one from the Crystallography Open Database"}, "ground_state": {"method": "r²SCAN", "program": "our DFT code", "energy_above_hull_meV_per_atom": 0, "magnetic_order": "none"}, "notes_on_the_results": {"notes": ["Charges from +2 to −4 were calculated, in a supercell of 54 atoms whose images lie 12.0 Å apart. There, at one mean-value k-point, away from Γ, VASP relaxed 20 defect structures with PBEsol, and then, with r²SCAN, the best at each charge that the defect held. A relaxation stops, often at its first step in the second functional, once it is predicted to gain under 4 meV more in the first or 8 meV in the second, and that gain is counted. One that runs out of steps may have up to 50 meV left. The size correction (after Kumagai and Oba) uses a static permittivity of 13.6.", "VASP then relaxed the perfect cell and five of the defect's structures in HSE06, on the same lattice. The perfect cell's atoms hardly moved. The valence-band top is the perfect cell's highest level, moved by r²SCAN's step from its k-point to the true top, and the gap of 1.4 eV is HSE06's by our DFT code.", "With r²SCAN, VASP also relaxed the states that are stable or nearly so in a larger supercell, of 128 atoms whose images lie 16.0 Å apart, and corrected them likewise. That changed their energies by −0.21 eV at 0 and −0.14 eV at −1. HSE06 wasn't run in that cell, and its energies at those charges are given the same changes.", "The defect is neutral at every Fermi level, with no level found in the gap. No positive state was found to be stable in the gap. No negative state was found to be stable in the gap (though the crossing (0/−1) lies only 0.28 eV inside the conduction band).", "Counting from the valence-band top, the study from r²SCAN's energies, in the same gap, has no level in the gap.", "At a charge of 0, it has 4 Ga at 2.09 Å, where As had 4 Ga at 2.45 Å.", "The defect's own relaxation in HSE06 gained 0.00 eV at 0, 0.00 eV at −1, 0.01 eV at −2, 0.02 eV at −3 and 0.02 eV at −4.", "The remaining notes are on the crystal's structure and ground state.", "At its size, the gap in r²SCAN is typically 20 to 40% too narrow, by our tests, and can be under half the real one."]}, "run_times": {"this_property": ["Our DFT code, r²SCAN single point (2 atoms, 6×6×6 k-mesh): 3 s on 4 vCPUs (AMD EPYC).", "Our DFT code, HSE06 single point with band energies (2 atoms, 7×7×7 k-mesh, bands at 1 k-point): 8 s on 16 vCPUs (AMD EPYC).", "Our DFT code, r²SCAN single point with band energies (2 atoms, 7×7×7 k-mesh, bands at 4 k-points): 4 s on 4 vCPUs (AMD EPYC).", "Our DFT code, r²SCAN DFPT Γ-point phonons, permittivity and Born charges with their ground state (2 atoms, 8×8×8 k-mesh, 8×8×8 k-mesh for the density and further k-points of its own for the field's response): 16 s on 4 vCPUs (Intel Xeon).", "pydefect, finite-size charge corrections, 28 runs: 2 to 3 s each on 4 vCPUs, summing to 59 s.", "Its runs, timed or not, include those on the perfect crystal, and the semilocal search for the defect's structures."]}}